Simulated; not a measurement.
{"formula": "Os2OF8", "space_group": "C2/m", "property": "Bader charges", "method": {"name": "r²SCAN+rVV10, with Bader's analysis of the density", "program": "our DFT code", "known_error": "In our tests on over 100 crystals, our DFT code's and VASP's mean charges of an element differed by 0.01 e in the median, and by about 0.3 e at most, in perchlorates, where our DFT code's match a calculation with all the electrons."}, "notes": ["Sites are numbered by element in the order of the structure's list, and are given only where an element's atoms differ by 0.05 e or more.", "A Bader charge is not an oxidation state: in a salt it's usually smaller, and in an alloy it also counts how the atoms share the space.", "Our own script averages the atoms' charges, and gives any maximum of the density on a bond between two like atoms of a non-metal or metalloid to those atoms.", "The values leave out spin–orbit coupling.", "The remaining notes are on the crystal's structure and ground state.", "Without a U, the gap in r²SCAN+rVV10 of a compound with moments on an open d shell can be several times too narrow.", "With spin–orbit coupling a gap in r²SCAN+rVV10 is usually too narrow, so it needn't be nearer the real one than the gap without.", "The magnetic orders were compared without spin–orbit coupling, which is strong on Os, and can change which is lowest.", "r²SCAN+rVV10 can choose the wrong magnetic order, or give one to a crystal that really has none."], "values": {"mean_charges_e": {"Os": 2.65, "O": -0.83, "F": -0.56}, "charges_of_unlike_sites_e": {"F1": -0.61, "F2": -0.5, "F3": -0.56}, "mean_basin_volumes_Å3": {"Os": 11.0, "O": 14.4, "F": 14.8}}, "structure": {"cell": {"a": 5.938, "b": 8.584, "c": 6.265, "beta": 89.96}, "sites": [["Os", "4i", 0.1134, 0, 0.7335], ["O", "2a", 0, 0, 0], ["F", "4i", 0.1893, 0, 0.4193], ["F", "4i", 0.4109, 0, 0.8108], ["F", "8j", 0.1127, 0.2175, 0.7126]], "relaxed_in": "r²SCAN+rVV10", "starting_structure": "a calculated one from the Alexandria database"}, "ground_state": {"method": "r²SCAN+rVV10", "program": "our DFT code", "energy_above_hull_meV_per_atom": 49, "magnetic_order": "antiferromagnetic"}, "notes_on_the_results": {"notes": ["The basins leave out 3% of the cell, where the density is under 0.001 electrons per bohr³."]}, "run_times": {"this_property": ["Our DFT code, r²SCAN+rVV10 single point with Bader charges (22 atoms, 180 k-points, spin-polarised): 25 s on 16 vCPUs (AMD EPYC)."]}}